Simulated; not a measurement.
{"formula": "Ti4N", "space_group": "Pm-3m", "property": "magnetic ground state among collinear orders", "method": {"name": "r²SCAN", "program": "dft", "known_error": "On metals with no moment on V to Ni or in an f shell in our tests, it told rightly whether a magnet has a net moment or is an antiferromagnet in 4 of 7, gave moments to 7 of 18 that have no magnetic order, and made weak magnets' moments several times too large. Its competing phases and elements may have used one too. Put on one zero, their energies agreed within 0.13 meV per atom in nine of ten, but about one magnetic run in fifty ended in another state."}, "notes": ["The moments are spins alone, and a site's is that within a sphere whose radius is about 0.4 of its atom's shortest bond.", "A label such as Ti1 counts that element's sites, in the structure's order."], "caution": "Some of these results are doubtful; see the notes after them.", "values": {"magnetic_order": "antiferromagnetic", "kind_of_order_is_decided_in_this_method": true, "net_moment_μB_per_formula_unit": 0.0, "site_moments_μB": {"Ti1": [0.68, -0.68]}, "list_of_orders": [{"order": "parallel spins (0.2 μB on Ti)", "energy_meV_per_magnetic_atom": -2.2}, {"order": "the ground state's order (spins opposed in all of the Ti1–Ti1 pairs at 4.16 Å)", "energy_meV_per_magnetic_atom": -1.5}, {"order": "no moments", "energy_meV_per_magnetic_atom": 0}]}, "structure": {"cell": {"a": 4.156}, "sites": [["Ti", "1a", 0, 0, 0], ["Ti", "3c", 0, 0.5, 0.5], ["N", "1b", 0.5, 0.5, 0.5]], "relaxed_in": "r²SCAN", "starting_structure": "a calculated one from the Alexandria database"}, "ground_state": {"method": "r²SCAN", "program": "dft", "energy_above_hull_meV_per_atom": 58}, "notes_on_the_results": {"notes": ["By their coarse meshes of k-points, the list's energies can be several meV off.", "Another structure of this formula, one from Alexandria in space group P2/m, lies 30 meV per atom below the crystal.", "Spins are opposed in all of the Ti1–Ti1 pairs at 4.16 Å and in none at 5.88 Å. The spins form alternating (111) layers, 2.4 Å apart. DFT often gives a metal weak moments that the real one lacks, so this one's may not be real.", "This is the lowest state found from ten collinear starts. The list's distances and energies, per magnetic atom, are from rougher runs with fewer k-points, on the structure relaxed from parallel spins. With the full k-points, and relaxed only where that promised a gain, this state lies 10.2 meV per magnetic atom below parallel spins. Relaxing this order promised next to no gain, so its structure is the one to which the parallel start relaxed. The atoms that count as magnetic here are 1/4 of the Ti."]}}